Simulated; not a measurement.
{"formula": "MgZnSi2P4", "space_group": "I-4", "property": "spin–orbit splittings at the band edges", "method": {"name": "r²SCAN with spin–orbit coupling", "program": "dft", "known_error": "In our tests on 11 semiconductors with no atom heavier than tellurium, r²SCAN's split-off energies were typically 5% under the measured ones (in Carrier and Wei, arXiv:cond-mat/0403409), while its gaps are usually too narrow, and its spin splittings have had only one test against measurement (Sakano et al., arXiv:1205.3005)."}, "notes": ["The bands, and so the gap, were made self-consistent with spin–orbit coupling, with no atom moved.", "The remaining notes are on the crystal's structure and ground state.", "The gap in r²SCAN is typically 20 to 30% too narrow, by our tests."], "values": {"r²SCAN_gap_without_the_coupling_eV": 1.6, "r²SCAN_gap_with_the_coupling_eV": 1.59, "valence_top_at": "Γ", "conduction_bottom_at": "Γ", "valence_spin_splitting_meV": 0, "valence_spin_splitting_coefficient_α_eV_Å": 0.06, "conduction_spin_splitting_meV": 0, "conduction_spin_splitting_coefficient_α_eV_Å": "under 0.05"}, "structure": {"cell": {"a": 5.526, "c": 10.43}, "sites": [["Mg", "2a", 0, 0, 0], ["Zn", "2c", 0, 0.5, 0.25], ["Si", "2b", 0, 0, 0.5], ["Si", "2d", 0, 0.5, 0.75], ["P", "8g", 0.2201, 0.2414, 0.6288]], "relaxed_in": "r²SCAN", "starting_structure": "a calculated one from the Open Quantum Materials Database"}, "ground_state": {"method": "r²SCAN", "program": "dft", "energy_above_hull_meV_per_atom": 16, "magnetic_order": "none"}, "notes_on_the_results": {"notes": ["Without the coupling, the valence edge at Γ has three levels within 170 meV. With it, the second pair of levels there lies 155 meV lower than the first, and the third 196 meV lower. The closest fit to one threefold level has a split-off energy of 56 meV. That doesn't count as a value, since unrelated levels can fit an energy so far under their spread by chance.", "Without the coupling, the conduction edge isn't a threefold level that lies clear of the other bands, so it gets no split-off energy.", "Spins at the valence edge: the band's two branches lie within 1 meV of each other. Near Γ they part by 2αk, with a linear coefficient α of 0.06 eV Å across [0 0 1] and next to nothing along it. The spins turn the opposite way to k as k goes round the point, in Dresselhaus's pattern. Their component along any one axis makes up at most 50% of their squared length, with each direction of k weighted by its splitting squared.", "Spins at the conduction edge: the band's two branches lie within 1 meV of each other. Near Γ they have no splitting that is linear in k, or one with a coefficient under 0.05 eV Å."]}, "run_times": {"this_property": ["r²SCAN+SOC single point with band energies (8 atoms, 4×4×4 k-mesh, with a search for the band edges): 32 s on 16 vCPUs (Intel Xeon)."]}}